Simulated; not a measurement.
{"formula": "Cs3NpF6", "space_group": "C2/m", "property": "magnetic ground state among collinear orders", "method": {"name": "r²SCAN+U (U = 1 eV on Np)", "program": "dft", "known_error": "Our tests don't give its error for the magnetic order of a compound of Np or Pu, and it can choose the wrong order, or give one to a crystal that really has none."}, "notes": ["The moments are spins alone, and a site's is that within a sphere whose radius is about 0.4 of its atom's shortest bond.", "The values with spin–orbit coupling rest on a further run, with no atom moved and the spins started along c. All the others leave it out. A small change in an actinide's spin doesn't show that the coupling matters little.", "The moments on neptunium are the spins alone, without the orbital moment, which opposes the spin and is usually as large or larger. The real moments on neptunium, and their order, may be quite different, or they may vanish.", "With spin–orbit coupling a gap in r²SCAN+U is usually too narrow, so it needn't be nearer the real one than the gap without."], "caution": "Some of these results are doubtful; see the notes after them.", "structure": {"cell": {"a": 12.201, "b": 7.009, "c": 7.187, "beta": 124.23}, "sites": [["Cs", "2a", 0, 0, 0], ["Cs", "4i", 0.2476, 0, 0.7274], ["Np", "2d", 0, 0.5, 0.5], ["F", "4i", 0.2871, 0, 0.1751], ["F", "8j", 0.0708, 0.2734, 0.3551]], "relaxed_in": "r²SCAN+U (U = 1 eV on Np)", "starting_structure": "a calculated one from the Alexandria database"}, "values": {"magnetic_order": "ferromagnetic", "kind_of_order_is_decided_in_this_method": false, "net_moment_μB_per_formula_unit": 4.0, "magnetisation_T": 0.18, "site_moments_μB": {"Np": 3.44}, "with_spin_orbit": {"sizes_of_spin_moments_μB": {"Np": 3.32}, "net_spin_moment_μB_per_formula_unit": 3.88}, "without_it_on_the_same_k_points": {"sizes_of_spin_moments_μB": {"Np": 3.44}, "net_spin_moment_μB_per_formula_unit": 4.0}}, "ground_state": {"method": "r²SCAN+U", "program": "dft", "energy_above_hull_meV_per_atom": 16}, "notes_on_the_results": {"notes": ["The magnetic order is undecided, since the lowest states are too close to rank with confidence. One of them has opposed spins and no net moment, and the values are for another. The spins lie 7.0 Å or more apart and hardly couple, so they would be paramagnetic at all but the lowest temperatures.", "This is the lowest state found from six collinear starts. With the full k-points, and relaxed only where that promised a gain, the best other state, in which the share of Np–Np pairs that are opposed is none at 7.01 Å, all at 7.04 Å and 1/3 at 7.19 Å, lies within 0.1 meV per Np of it. The gap depends on the order: in r²SCAN+U and on the same k-points, another state, with opposed spins and no net moment, has a gap that is 0.05 eV wider.", "The electrons with a U may settle in several states, and this is the lowest that a search found in this cell."]}}